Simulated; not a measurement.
{"formula": "Ti5Co4Rh", "space_group": "P4/mmm", "property": "altermagnetism and spin splitting", "method": {"name": "r²SCAN", "program": "dft", "known_error": "Its classing of a given order agreed with a second analysis for all 137 antiferromagnets in our tests, so it is as sure as the calculated order and structure."}, "notes": ["These values belong to the calculated collinear order, which may well not be the real one, and another order would have others.", "The remaining notes are on the crystal's structure and ground state.", "r²SCAN puts the magnetic metals Cr, Fe and Co too low in energy beside many of their compounds, so one that has been made can seem unstable, most of all where that element is among its competing phases.", "r²SCAN can give a metal moments that are too large, or that the real one lacks, and can choose the wrong order."], "caution": "The crystal's structure or ground state is in some doubt; see the notes after the results.", "values": {"is_altermagnet": false, "largest_spin_moment_within_a_sphere_μB": 1.49}, "structure": {"cell": {"a": 2.995, "c": 15.197}, "sites": [["Ti", "1a", 0, 0, 0], ["Ti", "2g", 0, 0, 0.1963], ["Ti", "2g", 0, 0, 0.3924], ["Co", "2h", 0.5, 0.5, 0.0976], ["Co", "2h", 0.5, 0.5, 0.2958], ["Rh", "1d", 0.5, 0.5, 0.5]], "relaxed_in": "r²SCAN", "starting_structure": "a calculated one from the Alexandria database"}, "ground_state": {"method": "r²SCAN", "program": "dft", "energy_above_hull_meV_per_atom": 1, "magnetic_order": "antiferromagnetic", "kind_of_order_is_decided_in_this_method": false}, "notes_on_the_results": {"notes": ["In the calculated order, spins are parallel out to 5.99 Å, and opposed in all of the Co2–Co2 pairs at 6.21 Å and in none of the Co1–Co2 pairs at 6.69 Å. An element's sites are numbered as they come in the structure. The real crystal's pattern can be another.", "It isn't an altermagnet, since a translation takes one spin's atoms to the other's, which makes the two spins' bands the same at every k-point. None of the orders that were searched is one.", "The remaining notes are on the crystal's structure and ground state.", "The magnetic order is undecided, since the lowest states are too close to rank with confidence."]}}